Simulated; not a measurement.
{"formula": "CuPd3O6", "space_group": "Cmmm", "property": "magnetic ground state among collinear orders", "method": {"name": "r²SCAN+U (U = 3 eV on Cu)", "program": "dft", "known_error": "It can choose the wrong order, or give one to a crystal that really has none, and on three antiferromagnets of divalent Cu in our tests, r²SCAN with a U made the strongest coupling 1.3 to 1.9 times the measured one. Its competing phases and elements may have used one too. Put on one zero, their energies agreed within 0.13 meV per atom in nine of ten, but about one magnetic run in fifty ended in another state."}, "notes": ["The moments are spins alone, and a site's is that within a sphere whose radius is about 0.4 of its atom's shortest bond."], "caution": "Some of these results are doubtful; see the notes after them.", "structure": {"cell": {"a": 7.168, "b": 9.886, "c": 3.086}, "sites": [["Cu", "2a", 0, 0, 0], ["Pd", "2b", 0.5, 0, 0], ["Pd", "4f", 0.25, 0.25, 0.5], ["O", "4j", 0, 0.1446, 0.5], ["O", "8p", 0.2047, 0.3721, 0]], "relaxed_in": "r²SCAN+U (U = 3 eV on Cu)", "starting_structure": "a calculated one from the Open Quantum Materials Database"}, "values": {"magnetic_order": "antiferromagnetic", "kind_of_order_is_decided_in_this_method": true, "net_moment_μB_per_formula_unit": 0.0, "site_moments_μB": {"Cu": [0.7, -0.7]}, "list_of_orders": [{"order": "the ground state's order (spins opposed in all of the Cu–Cu pairs at 3.08 Å, all at 6.11 Å and none at 6.16 Å)", "energy_meV_per_magnetic_atom": -13.4}, {"order": "spins opposed in half of the Cu–Cu pairs at 3.08 Å, all at 6.11 Å and all at 6.16 Å", "energy_meV_per_magnetic_atom": -9.1}, {"order": "spins opposed in all of the Cu–Cu pairs at 3.08 Å, none at 6.11 Å and none at 6.16 Å", "energy_meV_per_magnetic_atom": -7.2}, {"order": "spins opposed in half of the Cu–Cu pairs at 3.08 Å, none at 6.11 Å and all at 6.16 Å", "energy_meV_per_magnetic_atom": -4.7}, {"order": "parallel spins", "energy_meV_per_magnetic_atom": 0}]}, "ground_state": {"method": "r²SCAN+U", "program": "dft", "energy_above_hull_meV_per_atom": 0}, "notes_on_the_results": {"notes": ["By their coarse meshes of k-points, the list's energies can be several meV off.", "Spins are opposed in all of the Cu–Cu pairs at 3.09 Å.", "This is the lowest state found from 13 collinear starts. The list's distances and energies, per Cu, are from rougher runs with fewer k-points, on the structure relaxed from parallel spins. With the two compared states relaxed and with the full k-points, this state lies 14.4 meV per Cu below parallel spins. The list leaves out further states, from −1.2 up.", "The electrons with a U may settle in several states, and this is the lowest that a search found in this cell.", "The crystal comes out as a metal with its U, which suits insulators: a U favours moments, and an order of charges or orbitals that would open a gap can be missed."]}}